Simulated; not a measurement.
{"subject": "A step of wet etching: the Si–Si bond of Si(OH)₃–Si(SiH₃)₃, attacked in water by HF₂⁻, with 3 further water molecules", "context": "The cluster is a free molecule that stands for one site of silicon, with no lattice to hold it. The etchant is met in buffered and dilute HF. Clusters and etchants are crossed systematically, so this needn't be a workable etch, and one step's rate isn't a film's etch rate.", "cluster_smiles": "O[Si:1](O)(O)[Si:2]([SiH3])([SiH3])[SiH3]", "etchant_smiles": "[F-:3].F", "numbered_atoms": "1 is the centre, 2 leaves it, and 3 or an atom like it attacks. Protons on N, O, S and halogens are free to move, so the names are of the starting forms.", "total_charge": -1, "method": {"search": "A learned potential (OrbMol-v2), with a correction for the solvent that we fitted to DFT, searched at random for the complexes, intermediates and saddles, with protons passing directly or by way of the other molecules. It kept only paths on which the named etchant breaks the named bond, though a water may bind the centre too, and which leave the cluster's other bonds whole. So an attack by another of the molecules, on another bond or on a capping group may be faster. Most of that search ran on a quicker network that we taught to copy the potential, which then refined the lowest. All structures are closed shells, so no path by way of radicals, or of the solid's own electrons and holes, was searched.", "structures_and_vibrations": "B3LYP-D4 in PySCF, in a C-PCM continuum of water with SMD's radii (but at least 2 Å for metals), then converged the lowest candidates, followed each saddle downhill to both its ends by relaxations in short steps, and gave the vibrations, by differences of its forces. Its basis is def2-SVP on H to F, and def2-TZVP on heavier atoms without the main groups' f functions, with diffuse functions on N, chalcogens and halogens. Every structure, vibration and energy here is from DFT or beyond. ", "energies": "Final energies are single points by PySCF, in the def2-TZVPD basis with density fitting, in SMD's continuum of water at 25 °C, with SMD18's radii for Br and I and at least 2 Å for each metal. Elements past Kr have def2's scalar-relativistic core potentials, and there is no other relativity, no spin–orbit coupling and no counterpoise correction. The second continuum is C-PCM, with 1.2 times the van der Waals radii (1.32 Å for H, and at least 2.4 Å for metals) and no surface tensions. The values in a vacuum are on the same structures. There most ions with two or more negative charges don't bind their last electrons, which only the basis holds in. CCSD(T) is a composite estimate of its basis limit in a vacuum, with ωB97M-V's solvation energy added: Hartree–Fock in quadruple zeta, MP2's correlation extrapolated from triple and quadruple zeta (both by PySCF), and Psi4's DLPNO-CCSD(T) less its local MP2 in triple zeta, with its normal cut-offs, but for a tight one on pairs and looser ones on triples. The bases are jun-cc-pV(n+d)Z for H, B to F and Al to Cl, cc-pwCVnZ for the d block, and aug-cc-pwCVnZ less its highest diffuse shell for the heavier p block, with core potentials from Cu on. The d block's outer cores and the heavier p block's d shells are correlated, and other cores are frozen. On 14 small reactions of ours, the local approximation was 0.014 eV (0.6% of their mean size) from canonical CCSD(T) on average, and at most 0.04 eV (3%), and bound every complex a little too weakly.", "charges_and_bond_orders": "Charges, Wiberg's bond orders (both in intrinsic atomic orbitals) and frontier levels are ωB97M-V's in SMD. Atoms are numbered by their lines in that point's own structure, and angles are in degrees.", "free_energies": "A free energy adds to each method's energy the zero-point and thermal terms of a rigid rotor and harmonic oscillator, with Grimme's free-rotor entropy for soft modes, at 1 mol/L. Each state is the lowest arrangement that was found for it, with no symmetry number or entropy of conformers, so values are for one bond. Changes of conformer and of hydrogen bonds, the moves of protons away from an intermediate's centre or within the reactants' and products' complexes, and a metal's uptake of water are all taken to be fast.", "barriers_and_rates": "The barrier is the largest rise in free energy along the path, from the separate reactants, their complex, or any intermediate that is reached before that rise's top. B3LYP-D4, with estimated thermal terms, judges which minima off the path are so reached. But where such a minimum seemed deep enough to raise the barrier, and its way in lay within about 30 kJ/mol of that top, ωB97M-V at 25 °C settles it for all methods. Every method's barrier is along the path that is lowest by ωB97M-V, which needn't be its own lowest. Rates are Eyring's, with no tunnelling or recrossing. The continuum is that of pure water at 25 °C at every temperature, which is a rough stand-in for a hot or concentrated bath, and its own entropy is counted in the energy. Bringing molecules together costs a gas's entropy here, so a barrier from the separate reactants probably grows too fast with temperature, by roughly 15 kJ/mol in 100 K, and these rates give no reliable activation energy."}, "known_errors": "These calculations missed their check against measurements, in every method. On 31 measured rates of molecules in water, ωB97M-V's barriers are 13 kJ/mol (17%) off on average, which is over a hundredfold in rate. It orders 49 of 53 clearly different pairs of molecules' rates rightly, but its differences are about as far off as the measured ones are large. Against 19 etch rates of Si, Ge and their compounds, each taken as one site's barrier, it's 27 kJ/mol (30%) off, and orders only 16 of 21 clear pairs rightly, so it doesn't predict selectivities. Its 22 activation energies are 30 kJ/mol (51%) too low on average. No molecule tested an oxidation, fluoride's attack on Si, or any bond of Si or Ge but Si–O, and nothing tested HfO₂, ZrO₂, a low-k film or any III–V compound but AlN. For Si–Si and Si–H bonds, ωB97M-V's barriers are 4 kJ/mol (5%) off on average against five etch rates of silicon, in baths with no oxidant. In our own tests, three new searches in place of the one, with an earlier and less thorough way of following them up, moved 102 barriers by 4 kJ/mol (6%) on average, 13 of them by over 10, and by at most 26. Converging and vibrating the structures again in a triple-zeta basis on every atom moved 21 smaller cases' barriers by 1.2 kJ/mol (1.4%) on average, and by at most 4. The forces leave out the grid's response. Adding it, on a finer grid, moved 34 structures' free energies by 0.3 kJ/mol on average (0.4% of a typical barrier), and by at most 3.", "separate_reactants": {"about": "The zero of every level is the cluster alone at 1 mol/L, and the etchant together with its waters at 1 mol/L, each in the continuum. The etchant's waters are arranged as in a further search, for forms with fewer hydrogen bonds, whose softer vibrations lower the free energy. ", "cluster": {"centre": "Si2", "centre's_charge": 1.59, "centre's_neighbours": [{"atoms": "Si2–Si5", "group": "Si(Si)(Si)(Si), which leaves", "length_ang": 2.333, "bond_order": 0.87, "charge": -0.3}, {"atoms": "Si2–O1", "group": "OH", "length_ang": 1.648, "bond_order": 0.77, "charge": -0.91, "hydrogen_bonds_accepted": 0, "angle_from_the_leaving_atom": 106}, {"atoms": "Si2–O3", "group": "OH", "length_ang": 1.649, "bond_order": 0.75, "charge": -0.91, "hydrogen_bonds_accepted": 0, "angle_from_the_leaving_atom": 113}, {"atoms": "Si2–O4", "group": "OH", "length_ang": 1.648, "bond_order": 0.74, "charge": -0.91, "hydrogen_bonds_accepted": 0, "angle_from_the_leaving_atom": 114}], "highest_filled_eV": -9.661, "lowest_empty_eV": 0.694, "imaginary_modes_counted_as_real_per_cm": ["22i"]}, "etchant_with_its_waters": {"molecules": "HF₂⁻ + 3 H₂O", "highest_filled_eV": -11.33, "imaginary_modes_counted_as_real_per_cm": ["52i"]}}, "mechanism": "associative: the centre takes a new group, and the bond breaks afterwards", "lowest_path_found": [{"point": "the reactants' complex", "molecules": "Si₅H₁₂O₃ + HF₂⁻ + 3 H₂O", "free_energy_at_25_C_kJ_per_mol": {"ωB97M-V": 19.0, "PBE0-D3(BJ)": 13.8, "r²SCAN-D4": 7.4, "LC-ωPBE-D3(BJ)": 24.0, "ωB97M-V in C-PCM": 11.4}, "energy_without_thermal_terms_by_ωB97M-V_kJ_per_mol": -59.4, "centre": "Si2", "centre's_charge": 1.55, "centre's_neighbours": [{"atoms": "Si2–Si5", "group": "Si(Si)(Si)(Si), which leaves", "length_ang": 2.33, "bond_order": 0.89, "charge": -0.27}, {"atoms": "Si2–O1", "group": "OH", "length_ang": 1.646, "bond_order": 0.77, "charge": -0.93, "hydrogen_bonds_accepted": 0, "angle_from_the_leaving_atom": 109}, {"atoms": "Si2–O3", "group": "OH", "length_ang": 1.643, "bond_order": 0.78, "charge": -0.94, "hydrogen_bonds_accepted": 0, "angle_from_the_leaving_atom": 109}, {"atoms": "Si2–O4", "group": "OH", "length_ang": 1.654, "bond_order": 0.74, "charge": -0.91, "hydrogen_bonds_accepted": 1, "angle_from_the_leaving_atom": 108}]}, {"point": "saddle 1", "what": "Between the two ends of its descents, Si2–F9 forms.", "unstable_mode_per_cm": "128i", "that_mode_mostly_changes": ["Si2–F9"], "free_energy_at_25_C_kJ_per_mol": {"ωB97M-V": 51.6, "PBE0-D3(BJ)": 57.1, "r²SCAN-D4": 48.5, "LC-ωPBE-D3(BJ)": 60.0, "ωB97M-V in C-PCM": 53.2}, "energy_without_thermal_terms_by_ωB97M-V_kJ_per_mol": -33.0, "centre": "Si2", "centre's_charge": 1.58, "centre's_neighbours": [{"atoms": "Si2–Si5", "group": "Si(Si)(Si)(Si), which leaves", "length_ang": 2.337, "bond_order": 0.84, "charge": -0.27}, {"atoms": "Si2–O1", "group": "OH", "length_ang": 1.653, "bond_order": 0.76, "charge": -0.91, "hydrogen_bonds_accepted": 0, "angle_from_the_leaving_atom": 119}, {"atoms": "Si2–O3", "group": "OH", "length_ang": 1.659, "bond_order": 0.74, "charge": -0.92, "hydrogen_bonds_accepted": 0, "angle_from_the_leaving_atom": 117}, {"atoms": "Si2–O4", "group": "OH", "length_ang": 1.716, "bond_order": 0.59, "charge": -0.86, "hydrogen_bonds_accepted": 1, "angle_from_the_leaving_atom": 102}, {"atoms": "Si2–F9", "group": "F", "length_ang": 2.209, "bond_order": 0.21, "charge": -0.65, "hydrogen_bonds_accepted": 2, "angle_from_the_leaving_atom": 78}]}, {"point": "intermediate 1", "what": "an adduct", "molecules": "Si₅H₁₂O₃F⁻ + HF + 3 H₂O", "free_energy_at_25_C_kJ_per_mol": {"ωB97M-V": 31.8, "PBE0-D3(BJ)": 34.5, "r²SCAN-D4": 24.6, "LC-ωPBE-D3(BJ)": 39.4, "ωB97M-V in C-PCM": 28.0}, "energy_without_thermal_terms_by_ωB97M-V_kJ_per_mol": -50.8, "centre": "Si2", "centre's_charge": 1.6, "centre's_neighbours": [{"atoms": "Si2–Si5", "group": "Si(Si)(Si)(Si), which leaves", "length_ang": 2.359, "bond_order": 0.83, "charge": -0.28}, {"atoms": "Si2–O1", "group": "OH", "length_ang": 1.695, "bond_order": 0.68, "charge": -0.87, "hydrogen_bonds_accepted": 1, "angle_from_the_leaving_atom": 121}, {"atoms": "Si2–O3", "group": "OH", "length_ang": 1.686, "bond_order": 0.69, "charge": -0.88, "hydrogen_bonds_accepted": 1, "angle_from_the_leaving_atom": 120}, {"atoms": "Si2–O4", "group": "OH", "length_ang": 1.797, "bond_order": 0.51, "charge": -0.82, "hydrogen_bonds_accepted": 1, "angle_from_the_leaving_atom": 94}, {"atoms": "Si2–F9", "group": "F", "length_ang": 1.767, "bond_order": 0.45, "charge": -0.66, "hydrogen_bonds_accepted": 0, "angle_from_the_leaving_atom": 88}], "imaginary_modes_counted_as_real_per_cm": ["5i"]}, {"point": "saddle 2", "what": "Between the two ends of its descents, Si2–Si5 breaks.", "unstable_mode_per_cm": "46i", "that_mode_mostly_changes": ["Si2–Si5"], "free_energy_at_25_C_kJ_per_mol": {"ωB97M-V": 43.1, "PBE0-D3(BJ)": 43.6, "r²SCAN-D4": 34.8, "LC-ωPBE-D3(BJ)": 68.8, "ωB97M-V in C-PCM": 37.3}, "energy_without_thermal_terms_by_ωB97M-V_kJ_per_mol": -43.3, "centre": "Si2", "centre's_charge": 1.9, "centre's_neighbours": [{"atoms": "Si2–Si5", "group": "Si(Si)(Si)(Si), which leaves", "length_ang": 3.102, "bond_order": 0.25, "charge": -0.55}, {"atoms": "Si2–O1", "group": "OH", "length_ang": 1.653, "bond_order": 0.72, "charge": -0.87, "hydrogen_bonds_accepted": 1, "angle_from_the_leaving_atom": 83}, {"atoms": "Si2–O3", "group": "OH", "length_ang": 1.639, "bond_order": 0.77, "charge": -0.89, "hydrogen_bonds_accepted": 0, "angle_from_the_leaving_atom": 84}, {"atoms": "Si2–O4", "group": "OH", "length_ang": 1.65, "bond_order": 0.73, "charge": -0.88, "hydrogen_bonds_accepted": 1, "angle_from_the_leaving_atom": 83}, {"atoms": "Si2–F9", "group": "F", "length_ang": 1.64, "bond_order": 0.56, "charge": -0.59, "hydrogen_bonds_accepted": 1, "angle_from_the_leaving_atom": 179}]}, {"point": "intermediate 2", "what": "an intermediate with the bond broken and a new group on the centre", "molecules": "SiH₃O₃F + Si₄H₉⁻ + HF + 3 H₂O", "free_energy_at_25_C_kJ_per_mol": {"ωB97M-V": 7.4, "PBE0-D3(BJ)": 8.6, "r²SCAN-D4": -1.4, "LC-ωPBE-D3(BJ)": 36.8, "ωB97M-V in C-PCM": 1.3}, "energy_without_thermal_terms_by_ωB97M-V_kJ_per_mol": -72.4, "centre": "Si2", "centre's_charge": 1.99, "centre's_neighbours": [{"atoms": "Si2–Si5", "group": "Si(Si)(Si)(Si), which leaves", "length_ang": 4.102, "bond_order": 0, "charge": -0.52}, {"atoms": "Si2–O1", "group": "OH", "length_ang": 1.615, "bond_order": 0.8, "charge": -0.94, "hydrogen_bonds_accepted": 0, "angle_from_the_leaving_atom": 78}, {"atoms": "Si2–O3", "group": "OH", "length_ang": 1.62, "bond_order": 0.79, "charge": -0.93, "hydrogen_bonds_accepted": 0, "angle_from_the_leaving_atom": 157}, {"atoms": "Si2–O4", "group": "OH", "length_ang": 1.633, "bond_order": 0.74, "charge": -0.9, "hydrogen_bonds_accepted": 1, "angle_from_the_leaving_atom": 48}, {"atoms": "Si2–F9", "group": "F", "length_ang": 1.612, "bond_order": 0.61, "charge": -0.59, "hydrogen_bonds_accepted": 0, "angle_from_the_leaving_atom": 90}]}, {"point": "saddle 3", "what": "Between the two ends of its descents, H16 moves from O13 to O4, H26 moves from O4 to Si5 and H31 moves from F10 to O13.", "unstable_mode_per_cm": "1538i", "that_mode_mostly_changes": ["O4–H26", "Si5–H26"], "free_energy_at_25_C_kJ_per_mol": {"ωB97M-V": 23.0, "PBE0-D3(BJ)": 18.0, "r²SCAN-D4": -1.0, "LC-ωPBE-D3(BJ)": 43.0, "ωB97M-V in C-PCM": 19.2}, "energy_without_thermal_terms_by_ωB97M-V_kJ_per_mol": -41.8, "centre": "Si2", "centre's_charge": 1.96, "centre's_neighbours": [{"atoms": "Si2–Si5", "group": "Si(Si)(Si)(Si), which leaves", "length_ang": 4.024, "bond_order": 0, "charge": -0.33}, {"atoms": "Si2–O1", "group": "OH", "length_ang": 1.632, "bond_order": 0.76, "charge": -0.95, "hydrogen_bonds_accepted": 0, "angle_from_the_leaving_atom": 77}, {"atoms": "Si2–O3", "group": "OH", "length_ang": 1.636, "bond_order": 0.76, "charge": -0.94, "hydrogen_bonds_accepted": 0, "angle_from_the_leaving_atom": 155}, {"atoms": "Si2–O4", "group": "OH", "length_ang": 1.603, "bond_order": 0.85, "charge": -1.0, "hydrogen_bonds_accepted": 1, "angle_from_the_leaving_atom": 45}, {"atoms": "Si2–F9", "group": "F", "length_ang": 1.622, "bond_order": 0.59, "charge": -0.6, "hydrogen_bonds_accepted": 0, "angle_from_the_leaving_atom": 97}], "other_changing_bonds": [{"atoms": "O4–H26", "length_ang": 1.296, "bond_order": 0.34}, {"atoms": "Si5–H26", "length_ang": 1.798, "bond_order": 0.57}, {"atoms": "F10–H31", "length_ang": 1.071, "bond_order": 0.48}, {"atoms": "O13–H31", "length_ang": 1.301, "bond_order": 0.34}], "other_imaginary_modes_counted_as_real_per_cm": ["6i"]}, {"point": "the products' complex", "molecules": "SiH₃O₃F + Si₄H₁₀ + F⁻ + 3 H₂O", "free_energy_at_25_C_kJ_per_mol": {"ωB97M-V": -87.3, "PBE0-D3(BJ)": -68.6, "r²SCAN-D4": -90.4, "LC-ωPBE-D3(BJ)": -67.9, "ωB97M-V in C-PCM": -93.6}, "energy_without_thermal_terms_by_ωB97M-V_kJ_per_mol": -166.0, "centre": "Si2", "centre's_charge": 1.98, "centre's_neighbours": [{"atoms": "Si2–Si5", "group": "SiH(Si)(Si)(Si), which leaves", "length_ang": 4.359, "bond_order": 0, "charge": 0.01}, {"atoms": "Si2–O1", "group": "OH", "length_ang": 1.622, "bond_order": 0.77, "charge": -0.94, "hydrogen_bonds_accepted": 0}, {"atoms": "Si2–O3", "group": "OH", "length_ang": 1.627, "bond_order": 0.78, "charge": -0.95, "hydrogen_bonds_accepted": 0}, {"atoms": "Si2–O4", "group": "OH", "length_ang": 1.616, "bond_order": 0.79, "charge": -0.95, "hydrogen_bonds_accepted": 0}, {"atoms": "Si2–F9", "group": "F", "length_ang": 1.616, "bond_order": 0.6, "charge": -0.6, "hydrogen_bonds_accepted": 0}]}], "barrier": {"at_25_C_kJ_per_mol": {"ωB97M-V": 51.6, "PBE0-D3(BJ)": 57.1, "r²SCAN-D4": 48.5, "LC-ωPBE-D3(BJ)": 68.8, "ωB97M-V in C-PCM": 53.2}, "range_over_the_methods_kJ_per_mol": 20.3, "that_range_as_percent_of_ωB97M-V's_barrier": 39, "by_ωB97M-V_it_runs": "from the separate reactants to saddle 1", "its_parts_by_ωB97M-V_kJ_per_mol": {"energy_in_a_vacuum": -82.2, "the_continuum": 49.3, "zero_point_energy": 17.5, "thermal_enthalpy": -7.0, "minus_T_times_entropy": 74.0}, "the_same_rise_by_the_structures'_B3LYP-D4_kJ_per_mol": 63.6}, "rates": [{"celsius": 25, "barrier_by_ωB97M-V_kJ_per_mol": 51.6, "log10_of_the_rate_per_second_with_1_mol_per_L_of_etchant": {"ωB97M-V": 3.8, "PBE0-D3(BJ)": 2.8, "r²SCAN-D4": 4.3, "LC-ωPBE-D3(BJ)": 0.7, "ωB97M-V in C-PCM": 3.5}, "log10_of_the_dilute_rate_constant_from_the_separate_reactants_by_ωB97M-V_L_per_mol_s": 3.8}, {"celsius": 80, "barrier_by_ωB97M-V_kJ_per_mol": 64.4, "log10_of_the_rate_per_second_with_1_mol_per_L_of_etchant": {"ωB97M-V": 3.3, "PBE0-D3(BJ)": 2.5, "r²SCAN-D4": 3.8, "LC-ωPBE-D3(BJ)": 0.7, "ωB97M-V in C-PCM": 3.1}}], "net_reaction": {"about": "That bond's reaction with the neutral reagent, between separate molecules in the continuum with no explicit water, each at 1 mol/L but for water, which is pure. Against eight measured equilibria, ωB97M-V's net reactions are 28 kJ/mol (109%) too favourable for the four in which HF replaces a borate's OH, and 6 (47%) off on average for the rest. Against the NBS tables (Wagman et al., J. Phys. Chem. Ref. Data 11, Suppl. 2, 1982), ωB97M-V in SMD hydrates a lone HF 14 kJ/mol (43%) too weakly, and a water 4 kJ/mol (16%) too strongly, which by itself makes the side with HF too high.", "smiles": "F + O[Si](O)(O)[Si]([SiH3])([SiH3])[SiH3] >> O[Si](O)(O)F + [SiH3][SiH]([SiH3])[SiH3]", "free_energy_at_25_C_kJ_per_mol": {"ωB97M-V": -147.4, "PBE0-D3(BJ)": -126.3, "r²SCAN-D4": -144.4, "LC-ωPBE-D3(BJ)": -130.6, "CCSD(T)": -145.9, "ωB97M-V in C-PCM": -149.0}, "energy_without_thermal_terms_by_ωB97M-V_kJ_per_mol": -132.7}, "starts_in_the_search": 8822, "series": ["Si(OH)₃ bound to a larger piece of Si or SiGe, in which what changes is the group that leaves", "Si(OH)₃–Si(SiH₃)₃ with each etchant"], "structures_ang": {"the separate cluster": ["O 1.055 1.815 1.787", "Si 1.538 0.566 0.826", "O 2.734 1.012 -0.218", "O 2.319 -0.607 1.681", "Si -0.396 -0.183 -0.241", "Si -1.214 1.541 -1.603", "Si 0.163 -2.054 -1.537", "Si -1.985 -0.756 1.384", "H 1.712 2.288 2.324", "H 2.545 1.710 -0.863", "H 1.841 -1.051 2.398", "H -2.403 1.085 -2.370", "H -1.605 2.711 -0.773", "H -0.167 1.972 -2.566", "H 0.697 -3.139 -0.672", "H -1.032 -2.569 -2.256", "H 1.200 -1.695 -2.540", "H -2.375 0.446 2.168", "H -1.422 -1.767 2.318", "H -3.204 -1.325 0.751"], "the reactants' complex": ["O -1.485 0.136 -1.508", "Si -0.422 -0.134 -0.280", "O 0.075 -1.701 -0.266", "O 0.884 0.869 -0.426", "Si -1.463 0.329 1.753", "Si -2.925 -1.416 2.298", "Si 0.230 0.503 3.363", "Si -2.627 2.355 1.589", "F -0.812 -1.037 -3.818", "F 1.476 -0.854 -3.901", "O 2.319 -2.149 -1.682", "O 3.410 -0.192 0.016", "O 1.665 1.589 -2.868", "H -1.297 -0.289 -2.379", "H 0.890 -1.937 -0.793", "H 1.153 1.188 -1.336", "H -2.177 -2.693 2.442", "H -3.946 -1.589 1.230", "H -3.631 -1.142 3.578", "H -0.336 0.675 4.728", "H 1.072 -0.723 3.358", "H 1.104 1.670 3.069", "H -1.705 3.446 1.175", "H -3.713 2.250 0.579", "H -3.236 2.728 2.893", "H 0.262 -0.964 -3.875", "H 2.094 -1.682 -2.520", "H 2.851 -1.506 -1.160", "H 3.503 -0.551 0.911", "H 2.521 0.232 0.003", "H 1.676 0.707 -3.316", "H 2.589 1.882 -2.856"], "saddle 1": ["O 0.615 2.104 -1.460", "Si 0.841 0.963 -0.285", "O 2.374 0.403 0.015", "O 0.803 2.098 1.001", "Si -0.926 -0.461 0.272", "Si -2.389 0.534 1.812", "Si -0.029 -2.359 1.308", "Si -2.149 -1.153 -1.599", "F 0.883 -0.471 -1.964", "F -0.500 4.135 1.123", "O 2.955 -1.952 -1.548", "O 0.281 0.929 -4.048", "O 1.327 1.002 3.446", "H 0.487 1.794 -2.379", "H 2.672 -0.386 -0.479", "H 1.006 1.732 1.898", "H -3.535 -0.364 2.124", "H -1.705 0.848 3.097", "H -2.950 1.805 1.278", "H 0.856 -3.108 0.376", "H 0.784 -1.972 2.495", "H -1.092 -3.292 1.775", "H -2.270 -0.057 -2.596", "H -3.533 -1.550 -1.212", "H -1.525 -2.326 -2.266", "H 0.035 3.281 1.064", "H 2.687 -2.712 -1.010", "H 2.102 -1.532 -1.834", "H 0.486 0.227 -3.376", "H -0.669 0.838 -4.219", "H 0.472 0.917 3.898", "H 1.607 0.084 3.294"], "intermediate 1": ["O 1.811 -1.191 -0.271", "Si 0.226 -1.137 0.327", "O -0.154 -2.044 1.696", "O 0.672 0.226 1.411", "Si -1.457 0.077 -0.796", "Si -2.435 1.797 0.456", "Si -0.609 0.994 -2.779", "Si -3.162 -1.388 -1.452", "F -0.183 -2.515 -0.700", "F 2.382 0.127 3.033", "O 1.468 2.561 0.268", "O 3.172 0.996 -1.170", "O 1.579 -2.348 3.879", "H 1.936 -1.893 -0.928", "H -0.480 -2.927 1.469", "H 0.861 1.086 0.956", "H -3.595 2.391 -0.265", "H -1.476 2.897 0.746", "H -2.937 1.279 1.759", "H 0.155 -0.033 -3.539", "H -1.700 1.492 -3.662", "H 0.306 2.136 -2.510", "H -3.565 -2.284 -0.333", "H -4.380 -0.646 -1.886", "H -2.736 -2.245 -2.591", "H 1.579 0.148 2.270", "H 0.844 2.994 -0.333", "H 2.134 2.121 -0.318", "H 2.735 0.175 -0.830", "H 4.069 0.978 -0.804", "H 2.017 -1.481 3.751", "H 0.923 -2.343 3.148"], "saddle 2": ["O 0.080 -1.668 -0.062", "Si 0.359 -0.742 1.279", "O -0.615 -0.911 2.586", "O 1.192 0.667 1.068", "Si -1.997 0.927 0.145", "Si -2.426 2.982 1.184", "Si -1.652 1.664 -2.053", "Si -4.182 0.102 -0.034", "F 1.621 -1.620 1.848", "F 3.699 -3.520 -1.158", "O 4.365 -1.868 1.028", "O 3.506 0.293 -0.574", "O 2.232 -1.745 -1.846", "H 2.749 0.579 -0.022", "H -1.478 -0.474 2.518", "H 0.672 1.429 0.772", "H -3.461 3.848 0.537", "H -1.192 3.824 1.261", "H -2.880 2.803 2.597", "H -2.713 2.543 -2.637", "H -1.515 0.518 -3.002", "H -0.379 2.439 -2.173", "H -5.190 1.033 -0.630", "H -4.238 -1.137 -0.869", "H -4.735 -0.285 1.300", "H 3.966 -0.363 -0.002", "H 3.491 -1.847 1.457", "H 4.262 -2.541 0.326", "H 3.049 -2.777 -1.474", "H 1.421 -1.798 -1.289", "H -0.707 -1.421 -0.574", "H 2.697 -0.933 -1.506"], "intermediate 2": ["O 0.090 -1.095 -2.110", "Si 0.966 -1.967 -1.071", "O 0.741 -3.570 -1.158", "O 0.796 -1.479 0.478", "Si 1.057 1.753 0.654", "Si 1.717 2.397 -1.509", "Si 2.619 3.062 1.821", "Si -0.742 3.252 0.789", "F 2.497 -1.779 -1.540", "F -3.170 -0.951 0.830", "O -1.480 -4.650 0.004", "O -2.069 0.238 -1.367", "O -1.499 -2.453 1.647", "H -0.715 -0.583 -1.803", "H -0.074 -3.980 -0.774", "H -0.635 -2.075 1.351", "H 2.920 1.645 -1.984", "H 0.657 2.117 -2.526", "H 2.067 3.841 -1.710", "H 2.358 3.083 3.295", "H 2.713 4.505 1.428", "H 4.013 2.534 1.684", "H -1.849 2.863 -0.147", "H -0.467 4.688 0.459", "H -1.385 3.283 2.140", "H 0.853 -0.480 0.646", "H -2.252 -4.751 -0.577", "H -1.339 -5.527 0.397", "H -1.881 1.155 -1.108", "H -2.483 -0.166 -0.572", "H -2.448 -1.614 1.192", "H -1.575 -3.298 1.139"], "saddle 3": ["O 0.480 -1.176 -2.207", "Si 1.104 -2.028 -0.963", "O 0.705 -3.614 -1.026", "O 0.827 -1.370 0.472", "Si 0.992 1.718 0.500", "Si 1.458 2.550 -1.647", "Si 2.659 2.731 1.810", "Si -0.941 2.921 1.076", "F 2.690 -2.052 -1.304", "F -3.022 -0.583 0.471", "O -1.527 -4.454 0.368", "O -1.850 0.117 -1.872", "O -1.470 -1.987 1.585", "H -0.377 -0.692 -2.062", "H -0.097 -3.925 -0.546", "H -0.566 -1.732 1.217", "H 2.662 1.900 -2.245", "H 0.330 2.291 -2.590", "H 1.712 4.021 -1.702", "H 2.476 2.448 3.264", "H 2.721 4.218 1.680", "H 4.019 2.226 1.456", "H -2.058 2.642 0.126", "H -0.761 4.403 1.083", "H -1.444 2.558 2.435", "H 0.893 -0.077 0.524", "H -2.302 -4.646 -0.184", "H -1.393 -5.254 0.903", "H -1.702 1.074 -1.845", "H -2.284 -0.098 -1.015", "H -2.331 -1.223 0.980", "H -1.603 -2.908 1.257"], "the products' complex": ["O -1.228 -0.719 1.785", "Si -1.715 -1.778 0.656", "O -1.142 -3.265 0.985", "O -1.469 -1.344 -0.881", "Si 0.069 2.084 -0.295", "Si -2.206 2.036 -0.857", "Si 0.344 2.884 1.892", "Si 1.163 3.561 -1.754", "F -3.321 -1.792 0.838", "F 0.700 -2.091 -1.917", "O 2.495 -1.444 -0.162", "O 1.401 -0.678 2.200", "O 0.158 -4.462 -1.027", "H -0.247 -0.681 1.972", "H -0.719 -3.787 0.247", "H 0.411 -3.605 -1.473", "H -2.713 3.436 -0.853", "H -3.015 1.257 0.113", "H -2.414 1.482 -2.220", "H -0.103 4.302 1.948", "H -0.454 2.109 2.876", "H 1.774 2.837 2.299", "H 0.569 4.920 -1.640", "H 1.032 3.117 -3.168", "H 2.612 3.661 -1.433", "H 0.681 0.740 -0.430", "H 3.062 -2.223 -0.064", "H 1.814 -1.700 -0.847", "H 1.647 -1.353 2.850", "H 1.815 -0.979 1.347", "H -0.405 -4.928 -1.664", "H -0.594 -1.598 -1.325"]}, "run_times": ["search by a learned potential (OrbMol-v2) plus a model of solvation (32 atoms): 858 s on 32 vCPUs (Intel Xeon).", "convergence of saddles, with the descents to their ends, by B3LYP-D4 in C-PCM water, in PySCF, 3 runs (32 atoms): 1,026 to 1,679 s each on 16 vCPUs (Intel Xeon).", "relaxation of the lowest candidates by B3LYP-D4 in C-PCM water, in PySCF, 4 runs (32 atoms): 398 to 977 s each on 16 vCPUs (AMD EPYC, Intel Xeon).", "vibrations by B3LYP-D4 in C-PCM water, in PySCF, 7 runs (32 atoms): 708 to 1,370 s each on 32 vCPUs (AMD EPYC, Intel Xeon).", "search by a learned potential (OrbMol-v2) plus a model of solvation, 3 runs (12 to 20 atoms): 27 to 333 s each on 16 vCPUs (AMD EPYC).", "relaxation of the lowest candidates by B3LYP-D4 in C-PCM water, in PySCF (20 atoms): 288 s on 8 vCPUs (AMD EPYC).", "vibrations by B3LYP-D4 in C-PCM water, in PySCF, 2 runs (14 to 20 atoms): 98 to 349 s each on 16 vCPUs (AMD EPYC, Intel Xeon).", "relaxation of the lowest candidates by B3LYP-D4 in C-PCM water, in PySCF, 4 runs (2 to 14 atoms): 12 to 105 s each on 4 vCPUs (AMD EPYC).", "vibrations by B3LYP-D4 in C-PCM water, in PySCF, 3 runs (2 to 12 atoms): 7 to 189 s each on 4 vCPUs (AMD EPYC).", "search by a learned potential (OrbMol-v2) plus a model of solvation, 2 runs (2 to 8 atoms): 11 to 142 s each on 4 vCPUs (AMD EPYC).", "def2-TZVPD single points in PySCF, in four functionals in SMD water, and in ωB97M-V also in C-PCM and a vacuum, 7 runs (32 atoms): 848 to 1,283 s each on 8 vCPUs (AMD EPYC).", "def2-TZVPD single points in PySCF, in four functionals in SMD water, and in ωB97M-V also in C-PCM and a vacuum, 5 runs (2 to 20 atoms): 11 to 443 s each on 4 vCPUs (AMD EPYC, Intel Xeon)."]}